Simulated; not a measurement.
{"formula": "MoCrB", "space_group": "Pmma", "property": "relaxed structure and formation energy", "method": {"name": "r²SCAN", "program": "dft", "known_error": "On magnetic metals in our tests, it missed measured formation enthalpies by 0.08 eV per atom and volumes by 2% on average. Its competing phases and elements may have used any of our builds. Put on one zero, their energies agreed within 0.13 meV per atom in nine of ten, but about one magnetic run in fifty ended in another state."}, "notes": ["A learned potential took the relaxation's first steps, and DFT finished it. No distortion of lower symmetry was looked for, except any that an order of spins or orbitals brings, so the crystal may be unstable against one.", "The hull is built from a list of measured and predicted phases of these elements, in the same method. Most of those were relaxed by a learned potential and then loosely by DFT, which in a few left the potential's cell as it was.", "In our tests the cohesive energies of 22 transition metals missed by 0.4 eV per atom on average, and a compound carries its elements' errors in proportion.", "The states at the Fermi level are averaged over about 0.1 eV.", "A label such as Mo1 counts that element's sites, in the structure's order.", "The formation energy is relative to bcc Mo, antiferromagnetic bcc Cr and α-rhombohedral B.", "r²SCAN puts the magnetic metals Cr, Fe and Co too low in energy beside many of their compounds, so one that has been made can seem unstable, most of all where that element is among its competing phases. In our tests, the formation energies of CoSb, Co₂P, Zr₂Co, HfCo₂, FeGe, FeSi and Cr₃Si lay about 0.1 to 0.2 eV per atom above measured ones, but those of Pt's alloys with Cr or Fe (CrPt₃, FePt, FePt₃ and Fe₃Pt) lay about as far below.", "r²SCAN can give a metal moments that are too large, or that the real one lacks, and can choose the wrong order."], "caution": "Some of these results are doubtful; see the notes after them.", "structure": {"cell": {"a": 10.363, "b": 3.057, "c": 6.08}, "sites": [["Mo", "2e", 0.25, 0, 0.149], ["Mo", "4i", 0.0481, 0, 0.7685], ["Cr", "2f", 0.25, 0.5, 0.8013], ["Cr", "4j", 0.1223, 0.5, 0.4295], ["B", "2e", 0.25, 0, 0.5545], ["B", "4j", 0.0877, 0.5, 0.0535]], "relaxed_in": "r²SCAN", "before_relaxation": {"source": "a calculated one from the Alexandria database", "space_group": "Pmma", "cell": {"a": 10.392, "b": 3.062, "c": 6.128}, "sites": [["Mo", "2e", 0.25, 0, 0.1493], ["Mo", "4i", 0.0472, 0, 0.7706], ["Cr", "2f", 0.25, 0.5, 0.7993], ["Cr", "4j", 0.1213, 0.5, 0.4305], ["B", "2e", 0.25, 0, 0.5518], ["B", "4j", 0.0885, 0.5, 0.0548]]}}, "values": {"formation_energy_eV_per_atom": -0.298, "energy_above_hull_meV_per_atom": 59, "cohesive_energy_eV_per_atom": 5.4, "band_gap_eV": 0.0, "states_at_fermi_level_per_eV_per_atom": 0.44, "unenhanced_sommerfeld_coefficient_mJ_per_K2_per_mol_of_atoms": 1.03, "density_g_per_cm3": 8.21, "volume_Å3_per_atom": 10.7, "magnetic_order": "ferromagnetic", "kind_of_order_is_decided_in_this_method": true, "net_moment_μB_per_formula_unit": 0.52, "dimensions_of_bonding": 3, "is_polar": false, "nearest_neighbours_Å": {"B–B": 1.93, "Cr–B": 2.14, "Mo–B": 2.34}, "neighbours": {"Mo1": "5 B (4 at 2.35 and 1 at 2.47 Å), 6 Cr (2 at 2.61 and 4 at 2.65 Å) and 6 Mo (2 at 3.06, 2 at 3.12 and 2 at 3.13 Å)", "Mo2": "5 B (2 at 2.34, 2 at 2.35 and 1 at 2.46 Å), 6 Cr (2 at 2.60, 2 at 2.63 and 2 at 2.68 Å) and 5 Mo at 2.99 to 3.13 Å", "Cr1": "4 B (2 at 2.14 and 2 at 2.28 Å), 6 Mo (4 at 2.60 and 2 at 2.61 Å) and 4 Cr (2 at 2.62 and 2 at 3.06 Å) [CrB₄ tetrahedron, angles 91 to 118°]", "Cr2": "3 B (2 at 2.16 and 1 at 2.31 Å), 5 Cr (3 at 2.62 to 2.67 and 2 at 3.06 Å) and 6 Mo (2 at 2.63, 2 at 2.65 and 2 at 2.68 Å)", "B1": "6 Cr (2 at 2.14 and 4 at 2.16 Å) and 3 Mo (2 at 2.46 and 1 at 2.47 Å) [BCr₆Mo₃ tricapped trigonal prism]", "B2": "1 B at 1.93 Å, 2 Cr at 2.28 and 2.31 Å and 6 Mo (2 at 2.34 and 4 at 2.35 Å)"}, "lowest_mixture_of_other_formulas": [{"formula": "Mo2CrB2", "space_group": "P4/mbm", "share_of_atoms": 0.833, "formation_energy_eV_per_atom": -0.428, "structure_is_from": "the Materials Project"}, {"formula": "Cr", "share_of_atoms": 0.167}], "energy_above_that_mixture_meV_per_atom": 59}, "notes_on_the_results": {"notes": ["Another structure of this formula, one from OQMD in space group Pnma, lies 23 meV per atom below the crystal. That structure has a formation energy of −0.321 eV per atom and 10.7 Å³ per atom, and is listed with 12 atoms in its primitive cell. On its own mesh of k-points, that structure's gap is zero in r²SCAN."]}, "run_times": {"relaxation_and_ground_state": ["The learned potential PET-OMat, first guess at the structure, which DFT may not use (18 atoms): 10 s on 4 vCPUs (AMD EPYC).", "r²SCAN single point, 2 runs (18 atoms): 15 s (60 k-points, spin-polarised) and 15 s (180 k-points, light settings) on 4 vCPUs (Intel Xeon).", "r²SCAN single point, 25 runs (spin-polarised): from 9 s (18 atoms, 162 k-points, light settings) to 68 s (36 atoms, 96 k-points, light settings) on 16 vCPUs, summing to 13 min.", "r²SCAN relaxation, 5 runs (spin-polarised): from 32 s (18 atoms, 180 k-points, 7 steps) to 58 s (18 atoms, 448 k-points, 4 steps) on 16 vCPUs (Intel Xeon), summing to 3.6 min.", "r²SCAN single point, 3 runs (18 atoms, spin-polarised, light settings): from 40 s (162 k-points) to 3.8 min (180 k-points) on 16 vCPUs (Intel Xeon), summing to 5.2 min.", "r²SCAN single point (36 atoms, 96 k-points, spin-polarised, light settings): 8.2 min on 32 vCPUs (Intel Xeon).", "r²SCAN single point with band energies (18 atoms, 448 k-points, bands at 234 k-points, spin-polarised): 30 s on 16 vCPUs (AMD EPYC).", "Together these used 10 vCPU-hours."]}}